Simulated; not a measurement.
{"formula": "Sm3RuO7", "space_group": "Amm2", "property": "orbital make-up of the electronic states", "method": {"name": "r²SCAN, with Löwdin's projections of the states", "program": "our DFT code", "known_error": "In our tests on 61 crystals, our DFT code and VASP agreed within 0.05 eV on a centre and 1 point on a share nine times in ten, but another choice of orbitals often changes a share by 10 to 60% of itself, and typically moves a centre by 0.1 eV, or by 0.3 for an early metal's d and 0.7 for a metal's p."}, "notes": ["Our DFT code projects the states on free atoms' orbitals, made orthogonal by Löwdin's method, and our own script averages over energy, so counts and shares are approximate.", "A shell's centre is the mean energy of the middle 80% of its filled states, over all its element's atoms, and its marks are the means around their 10% and 90% points. Its count includes its share of the bonds, so a formally empty shell has one too.", "What a shell has below the lowest energy that is counted, as in the 2s bands of N, O and F, is left out, so its count can be short.", "Energies are from the valence-band top, and states are counted down to −12 eV. A shell may have gaps between its marks, so its centre is a mean and needn't be a level. Weight in a distant band can pull a mark far out, and the centre too.", "The shares of the highest filled and the lowest empty state are means over any states that are degenerate with them. Those within 0.3 eV can differ, since a flatter band nearby can outweigh that state.", "The rest of the states lies in shells that aren't named, such as most elements' outer s, or in no orbital, as between the atoms. Most metals' empty p shells aren't projected on, so their neighbours' counts and shares take in part of that weight.", "The d shell of Sm is wide enough to take in part of the neighbours' states, so its weight in the filled states can be too high.", "The remaining notes are on the crystal's structure and ground state.", "Sm is calculated as trivalent, with its 4f electrons held in the core, so their moment and levels are left out. Its PAW file is pslibrary's, regenerated with an added f projector that was set by agreement with VASP.", "Sm's empty 4f level may really lie below the conduction band, and narrow the gap.", "r²SCAN can choose the wrong magnetic order, or give one to a crystal that really has none."], "caution": "The crystal's structure or ground state is in some doubt; see the notes after the results.", "values": {"filled_shells": {"Sm 5d": {"electrons_per_atom": 1.2, "centre_eV": -2.7, "lower_mark_eV": -4.8, "upper_mark_eV": -1.2}, "Ru 4d": {"electrons_per_atom": 5.5, "centre_eV": -4.08, "lower_mark_eV": -6.1, "upper_mark_eV": -0.3}, "O 2p": {"electrons_per_atom": 4.9, "centre_eV": -2.35, "lower_mark_eV": -4.9, "upper_mark_eV": -0.8}}, "shares_within_0.3_eV_of_the_valence_band_top_percent": {"O 2p": 58, "Ru 4d": 36, "Sm 5d": 3, "the rest": 3}, "shares_within_0.3_eV_of_the_conduction_band_bottom_percent": {"Ru 4d": 63, "O 2p": 30, "Sm 5d": 4, "the rest": 3}, "shares_of_the_highest_filled_state_percent": {"O 2p": 59, "Ru 4d": 36, "Sm 5d": 3, "the rest": 3}, "shares_of_the_lowest_empty_state_percent": {"Ru 4d": 66, "O 2p": 22, "Sm 5d": 7, "the rest": 6}}, "structure": {"cell": {"a": 7.431, "b": 10.722, "c": 7.449}, "sites": [["Sm", "4c", 0.2475, 0, 0], ["Sm", "4d", 0, 0.2196, 0.3357], ["Sm", "4e", 0.5, 0.2268, 0.7306], ["Ru", "4c", 0.2515, 0, 0.537], ["O", "2a", 0, 0, 0.4583], ["O", "2b", 0.5, 0, 0.6264], ["O", "4d", 0, 0.1336, 0.0583], ["O", "4e", 0.5, 0.1312, 0.0069], ["O", "8f", 0.2117, 0.126, 0.7279], ["O", "8f", 0.2927, 0.1287, 0.3638]], "relaxed_in": "r²SCAN", "starting_structure": "a measured one from the Crystallography Open Database"}, "ground_state": {"method": "r²SCAN", "program": "our DFT code", "energy_above_hull_meV_per_atom": 0, "magnetic_order_without_4f_moments": "antiferromagnetic"}, "notes_on_the_results": {"notes": ["The remaining notes are on the crystal's structure and ground state.", "The crystal's relaxation began in space group Cmcm with 22 atoms in the primitive cell, and didn't keep that symmetry.", "The pattern of the opposed spins is in doubt, since the order that was lowest in rougher runs seems to lack a change of structure by which the ground state gained. In rougher runs, whose k-points may differ, another magnetic order has nearly the lowest one's energy, and a gap in r²SCAN that is about 0.3 eV narrower.", "Without a U, the gap in r²SCAN of a compound with moments on an open d shell can be several times too narrow.", "The ground state leaves out spin–orbit coupling, which is strong on Ru, and can change or remove the moments, and with them the order and any gap."]}, "run_times": {"this_property": ["Our DFT code, r²SCAN single point with density of states (44 atoms, 36 k-points, 324-point k-mesh for the density of states, spin-polarised): 17 min on 16 vCPUs (AMD EPYC)."]}}